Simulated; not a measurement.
{"formula": "Cs3Ac2PaTe6", "space_group": "C2/m", "property": "orbital make-up of the electronic states", "method": {"name": "r²SCAN+rVV10, with Löwdin's projections of the states", "program": "our DFT code", "known_error": "In our tests on 61 crystals, our DFT code and VASP agreed within 0.05 eV on a centre and 1 point on a share nine times in ten, but another choice of orbitals often changes a share by 10 to 60% of itself, and typically moves a centre by 0.1 eV, or by 0.3 for an early metal's d and 0.7 for a metal's p."}, "notes": ["Our DFT code projects the states on free atoms' orbitals, made orthogonal by Löwdin's method, and our own script averages over energy, so counts and shares are approximate.", "A shell's centre is the mean energy of the middle 80% of its filled states, over all its element's atoms, and its marks are the means around their 10% and 90% points. Its count includes its share of the bonds, so a formally empty shell has one too.", "Energies are from the Fermi level, and states are counted down to −12 eV, or −17 for Cs 5p, Ac 6d, Pa 6d, Te 5s and Te 5p. A shell may have gaps between its marks, so its centre is a mean and needn't be a level. Weight in a distant band can pull a mark far out, and the centre too.", "In reality the 5f states of Pa are much changed by spin–orbit coupling and by correlation, which are left out, so their figures are only a rough guide.", "Densities of states are of both spins, and are converged to about 5%, except beside narrow peaks and in dips. Those at the Fermi level are averaged over about 0.1 eV, so beside a steep edge they take in its tail.", "The empty d shell of Cs isn't projected on, though those of Ca, Sr and Ba are. So the other atoms' figures take in part of that weight, and can read up to about a fifth higher than they would beside one of those three.", "The rest of the states lies in shells that aren't named, such as most elements' outer s, or in no orbital, as between the atoms. Most metals' empty p shells aren't projected on, so their neighbours' counts and shares take in part of that weight.", "The d shells of Ac and Pa are wide enough to take in part of the neighbours' states, so their weight in the filled states and at the Fermi level can be too high.", "The f shell of Ac is empty in the free atom, so its count is mixed in from other states, and its weight in the filled states and at the Fermi level depends much on the projection.", "These states are calculated without spin–orbit coupling, which would split Cs 5p and Te 5p.", "The remaining notes are on the crystal's structure and ground state.", "Few compounds of Pa have been made, so a missing competing phase is likelier than usual.", "A partly filled 5f shell has several states in r²SCAN, and a calculation can end in one that is up to 0.1 eV per atom above the lowest, with another gap and another ranking of the magnetic orders. In our tests, r²SCAN's volumes for metals with moments on uranium, plutonium or americium ran from 6% too small to 15% too large.", "The ground state's moments on protactinium are the spins alone, without the orbital moments that spin–orbit coupling brings. The real moments on protactinium, and their order, may be quite different, and in many such metals they vanish.", "DFT can miss strong correlation in the 5f bands of protactinium, so the real states at the Fermi level may be quite different.", "r²SCAN+rVV10 can give a metal moments that are too large, or that the real one lacks, and can choose the wrong order."], "structure": {"cell": {"a": 8.274, "b": 14.317, "c": 9.303, "beta": 107.23}, "sites": [["Cs", "2a", 0, 0, 0], ["Cs", "4g", 0, 0.329, 0], ["Ac", "4h", 0, 0.1658, 0.5], ["Pa", "2d", 0, 0.5, 0.5], ["Te", "4i", 0.2491, 0, 0.704], ["Te", "8j", 0.2271, 0.3399, 0.7017]], "relaxed_in": "r²SCAN+rVV10", "starting_structure": "a calculated one from the Alexandria database"}, "values": {"filled_shells": {"Cs 5p": {"electrons_per_atom": 6.0, "centre_eV": -10.25, "lower_mark_eV": -10.6, "upper_mark_eV": -10.1}, "Ac 6d": {"electrons_per_atom": 1.9, "centre_eV": null, "lower_mark_eV": null, "upper_mark_eV": -2.2}, "Ac 5f": {"electrons_per_atom": 0.4, "centre_eV": -4.05, "lower_mark_eV": -11.5, "upper_mark_eV": -2.4}, "Pa 6d": {"electrons_per_atom": 2.1, "centre_eV": null, "lower_mark_eV": null, "upper_mark_eV": -3.0}, "Pa 5f": {"electrons_per_atom": 2.0, "centre_eV": -0.62, "lower_mark_eV": -2.8, "upper_mark_eV": 0.0}, "Te 5s": {"electrons_per_atom": 1.7, "centre_eV": -11.75, "lower_mark_eV": -12.0, "upper_mark_eV": -10.9}, "Te 5p": {"electrons_per_atom": 4.7, "centre_eV": -3.24, "lower_mark_eV": -4.2, "upper_mark_eV": -2.5}}, "states_at_the_fermi_level_per_eV_per_atom": 0.5, "mean_states_per_eV_per_atom_in_ranges_from_the_fermi_level": {"−1.5 to 0 eV": 0.11, "−0.3 to 0 eV": 0.29, "0 to 0.3 eV": 0.36, "0 to 1.5 eV": 0.87}, "shares_at_the_fermi_level_percent": {"Pa 5f": 56, "Ac 6d": 22, "Pa 6d": 8, "Te 5p": 5, "Ac 5f": 1, "the rest": 8}, "states_at_the_fermi_level_per_eV_per_atom_of_its_element": {"Ac 6d": 0.65, "Ac 5f": 0.033, "Pa 6d": 0.47, "Pa 5f": 3.35, "Te 5s": 0.004, "Te 5p": 0.051}}, "ground_state": {"method": "r²SCAN+rVV10", "program": "our DFT code", "energy_above_hull_meV_per_atom": 30, "magnetic_order": "antiferromagnetic"}, "notes_on_the_results": {"notes": ["Part of Ac 6d lies far down, among the s bands, which pull its lower mark down to −11.7 eV, and can pull its centre too, which comes out at −4.28 eV, so neither is given as a value.", "Part of Pa 6d lies far down, among the s bands, which pull its lower mark down to −11.5 eV, and can pull its centre too, which comes out at −4.35 eV, so neither is given as a value.", "Within 1.5 eV of the Fermi level the density of states, per eV and atom and averaged over about 0.1 eV, is highest (1.86) at +1.45 eV. Unaveraged, it is under 0.002, as in a gap or a very light band, from about −2.22 to −0.37 eV."]}, "run_times": {"this_property": ["Our DFT code, r²SCAN+rVV10 single point with density of states (24 atoms, 60 k-points, 320-point k-mesh for the density of states, spin-polarised): 43 min on 16 vCPUs (Intel Xeon)."]}}